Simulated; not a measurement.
{"formula": "Co3S4", "space_group": "Fd-3m", "property": "relaxed structure and ground state", "method": {"name": "HSEsol", "program": "dft", "in_general": "The crystal is relaxed with density functional theory in a plane-wave PAW code, using HSEsol, a hybrid of PBEsol with a quarter of exact exchange at short range, with spin. DFT starts from a learned potential's guess (PET-MAD or PET-OMat) where that lies near the starting structure, and from the starting structure too where the guess goes far. A few collinear magnetic orders are tried wherever a moment survives, and the relaxation keeps the starting symmetry unless such an order lowers it. All this is at 0 K, for perfectly ordered crystals, without zero-point energy, spin–orbit coupling, a Hubbard U or long-range dispersion forces. Here r²SCAN relaxes each crystal first and searches its magnetic orders. HSEsol then relaxes it again on a coarser k-mesh, and its energy is corrected to the usual mesh by the change that r²SCAN shows between the two. In HSE06, where we tested it, that leaves an error of about 2 meV per atom in an insulator, and up to 20 in a metal. Where both functionals give a crystal no moments and a gap of over 0.15 eV, and r²SCAN shows that the coarser mesh displaces its structure, that is corrected in the same way.", "caveats": ["The hcp Co that was compared keeps the crystal's symmetry. In our tests in HSE06, a state of its d orbitals with lower symmetry lay up to 0.11 eV per atom below that, though still above fcc Co.", "HSEsol keeps HSE06's screening length, which HSE06's authors chose partly by its agreement with 13 solids' measured band gaps, and this crystal may have been among them."]}, "notes": ["The hcp Co that was compared keeps the crystal's symmetry. In our tests in HSE06, a state of its d orbitals with lower symmetry lay up to 0.11 eV per atom below that, though still above fcc Co."], "caution": "Some of these results are doubtful; see the notes after them.", "values": {"volume_Å3_per_atom": 15.01, "density_g_per_cm3": 4.82, "formation_energy_eV_per_atom": -0.667, "band_gap_eV": 1.55, "least_direct_gap_eV": 2.07, "magnetic_order": "antiferromagnetic", "net_spin_moment_μB_per_formula_unit": 0.0, "largest_atomic_spin_moment_μB": 2.38}, "structure": {"origin_choice": 2, "cell": {"a": 9.437}, "sites": [["Co", "8a", 0.125, 0.125, 0.125], ["Co", "16d", 0.5, 0.5, 0.5], ["S", "32e", 0.2638, 0.2638, 0.2638]], "relaxed_in": "HSEsol", "starting_structure": "a measured one from the Crystallography Open Database", "before_relaxation": {"space_group": "Fd-3m", "origin_choice": 2, "cell": {"a": 9.401}, "sites": [["Co", "8a", 0.125, 0.125, 0.125], ["Co", "16d", 0.5, 0.5, 0.5], ["S", "32e", 0.26, 0.26, 0.26]]}}, "measured": ["Measured at an unlisted temperature: a = 9.401 Å (Lundqvist and Westgren, Zeitschrift für anorganische und allgemeine Chemie, 1938; COD 1011005). Cells that old were often given in kX units, and so may be 0.2% too short. The relaxed volume is 1.1% larger. In the measured cell, the relaxed fractional coordinates put every atom within 0.07 Å of its measured place."], "notes_on_the_results": {"notes": ["Relaxed Co₃S₄: space group Fd-3m, 14 atoms in the primitive cell, 15.01 Å³ per atom, 4.82 g/cm³", "Neighbours: Co1 has 4 S at 2.27 Å [CoS₄ tetrahedron]. Co2 has 6 S at 2.24 Å [CoS₆ octahedron, angles 83 to 97°]. S has 4 Co (3 at 2.24 and 1 at 2.27 Å). The shortest Co–Co distance is 3.34 Å.", "Formation energy: −0.667 eV per atom, from ferromagnetic fcc Co (space group Fm-3m; HSEsol puts this form 172 meV per atom lower than hcp Co) and orthorhombic S₈ (space group Fddd).", "Magnetism: antiferromagnetic, with no net moment. Spins are opposed in all of the Co1–Co1 pairs at 4.09 Å. The spins form alternating (100) layers, 2.4 Å apart. The moments within atomic spheres, whose radii are about 0.4 of each atom's shortest bond and so grow with it, are Co1 ±2.38 μB. r²SCAN searched the magnetic orders from 16 collinear starts, and its best with opposed spins was then relaxed in HSEsol, as were parallel spins. In HSEsol it lies 40 meV per magnetic atom below them. In r²SCAN itself, the best order with opposed spins lies 128 meV per magnetic atom below parallel spins. The parallel state has little or no gap there.", "r²SCAN had relaxed the crystal to 15.05 Å³ per atom.", "In our tests HSE06 gave gaps of over 1 eV to several magnetic chalcogenides of V to Ni that may really be metals. So this one's gap may be false too, and its energy and structure are less sure than usual.", "Band gap (HSEsol): 1.55 eV, indirect, from a point near k = (0.33, 0.33, 0.33) to a point near k = (1, 0.08, 0). The least direct gap is 2.07 eV, at a point near k = (1, 0.08, 0). On this structure r²SCAN's gap is 0.57 eV, from L to a point near k = (1, 0.08, 0), and its least direct gap is 0.72 eV. Here k is in the reciprocal axes of the conventional cell."], "on_the_method": {"caveats": ["In our tests HSE06 gave gaps of over 1 eV to several magnetic chalcogenides of V to Ni that may really be metals. So this one's gap may be false too, and its energy and structure are less sure than usual."]}}, "run_times": {"this_calculation": ["r²SCAN single point, 20 runs (14 atoms): from 7 s (6×6×6 k-mesh, light settings) to 31 s (6×6×6 k-mesh, spin-polarised, light settings) on 4 vCPUs, summing to 5.2 min.", "r²SCAN single point, 5 runs (spin-polarised, light settings): from 10 s (14 atoms, 6×6×6 k-mesh) to 34 s (28 atoms, 108 k-points) on 16 vCPUs, summing to 1.7 min.", "r²SCAN relaxation, 3 runs (14 atoms): from 7 s (6×6×6 k-mesh, 5 steps) to 12 s (6×6×6 k-mesh, spin-polarised, 7 steps) on 16 vCPUs (AMD EPYC), summing to 28 s.", "HSEsol single point, 4 runs (14 atoms, 4×4×4 k-mesh, spin-polarised): 42 to 57 s each on 16 vCPUs (AMD EPYC), summing to 3.4 min.", "PBEsol+U single point, 8 runs (14 atoms, 16 k-points, spin-polarised): 5 to 12 s each on 4 vCPUs, summing to 66 s.", "PBEsol+U search for the lowest filling of the orbitals, 2 runs (14 atoms, 16 k-points, spin-polarised, light settings): 14 to 25 s each on 4 vCPUs (Intel Xeon).", "HSEsol relaxation, 2 runs (14 atoms, 4×4×4 k-mesh, spin-polarised, 4 steps): 2.6 to 4.3 min each on 16 vCPUs.", "r²SCAN single point with band energies (14 atoms, 6×6×6 k-mesh, bands at 29 k-points, spin-polarised): 8 s on 16 vCPUs (AMD EPYC).", "r²SCAN single point with band energies (14 atoms, 6×6×6 k-mesh, bands at 9 k-points, spin-polarised): 18 s on 4 vCPUs (Intel Xeon).", "HSEsol single point with band energies (14 atoms, 3×3×3 k-mesh, bands at 3 k-points, spin-polarised): 42 s on 16 vCPUs (AMD EPYC).", "Together these used 4.0 vCPU-hours."]}}